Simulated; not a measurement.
{"material": "amorphous Ge₁₈As₉Te₇₃", "family": "infrared chalcogenide glasses", "design": {"base": "Te", "second": "Ge", "second_percent": 18, "third": "As", "third_percent": 9, "fourth": null, "fourth_percent": 0}, "nominal_atomic_percent": {"As": 9.0, "Ge": 18.0, "Te": 73.0}, "method": "One cell of this glass, which learned potentials quenched from the melt and DFT then relaxed. One cell's values scatter about the glass's. The melts were cooled under a load, which was chosen to bring six trial glasses near their measured densities. So fast a quench leaves more disorder than a real glass has, and the composition may really crystallise or unmix. VASP then calculated the cells in r²SCAN+rVV10 at one k-point, without spin. A cell counts as relaxed if no force is over 0.15 eV/Å. A learned potential proposes how the ions follow a strain or a field, and directions in which it slides are pinned. That can leave one cell's modulus a fifth too high. The moduli are Voigt's averages, an upper bound. Neighbours are counted within 0.4 Å of the sum of their covalent radii but not across four-membered rings, and their means are over the atoms. The mean bond length averages each kind of bond's median. The formation energy is from the elements' crystals and molecules, whose runs had their own cutoff and k-meshes, with no correction. The electrons' responses are plain r²SCAN's. The spectrum is of independent electrons on a finer mesh, with the empty bands raised by HSE06's shift. Tauc's line is fitted where α is 100,000 to 400,000 per cm. The index is at 1550 nm, from that spectrum alone. The index leaves out the defects' absorption, below the Tauc gap or under 0.25 eV in r²SCAN. A nearly gapless cell's index can be a fifth from the others'.", "check_against_measurements": {"summary": "Against measurements on chalcogenide films and glasses, this method's mean error, and its root-mean-square error in a change, were: density 3% low and 4% (32 cases, and 1 with no value); Young's modulus 14% low and 20% (32 cases); index 7% high and 11% (18 cases); dielectric constant κ 4% high and 24% (8 cases, and 2 with no value); Tauc gap 22% low and 29% (27 cases). Over amorphous materials of all sorts, they were 1% high and 2% for 50 bond lengths, and 1% high and 13% for 53 coordination numbers. Between like materials the Tauc gap did no better than predicting no change. There were too few cases to judge dielectric constant κ. No formation energy or thermal conductivity was compared.", "properties": {"density": {"bar": "met", "least_change_taken_as_resolved": "10%"}, "Young's modulus": {"bar": "missed, with an error in a change of 20%, against a bar of 13% and 44% for predicting no change", "least_change_taken_as_resolved": "22%"}, "refractive index": {"bar": "missed, with an error in a change of 11%, against a bar of 3.5% and 22% for predicting no change", "least_change_taken_as_resolved": "13%"}, "mean bond length": {"bar": "missed, with an error in a change of 2.7% among films, against a bar of 2% and 22% for predicting no change", "least_change_taken_as_resolved": "4%"}, "mean coordination number": {"bar": "missed, with an error in a change of 13% (15% among films), against a bar of 10% and 69% for predicting no change", "least_change_taken_as_resolved": "17%"}}, "failed": {"Tauc gap, between like materials": "an error in a change of 29%, against a bar of 9% and 24% for predicting no change"}}, "atoms_in_the_cell": {"As": 8, "Ge": 18, "Te": 72}, "density_g_per_cm3": 5.476, "youngs_modulus_gpa": 22.13, "mean_coordination": 2.551, "mean_bond_length_angstrom": 2.701, "formation_energy_ev_per_atom": 0.073, "refractive_index": 4.553, "tauc_gap_ev": 0.714, "bulk_modulus_gpa": 16.272, "shear_modulus_gpa": 8.69, "hse06_gap_between_levels_at_gamma_ev": 0.511, "failures": ["It gave no response to a field. The electrons didn't reach self-consistency."], "structure_from_the_learned_potential": {"cubic_cell_side_angstrom": 14.973, "positions_angstrom": {"As": [[14.964, 9.935, 12.873], [13.073, 14.841, 8.92], [8.326, 9.45, 1.488], [11.168, 14.021, 5.729], [5.829, 7.56, 2.95], [14.951, 1.369, 1.069], [7.13, 6.416, 14.791], [14.856, 3.433, 14.618]], "Ge": [[1.588, 9.781, 9.082], [11.001, 13.333, 11.345], [11.557, 5.193, 12.073], [8.18, 6.767, 5.54], [2.448, 6.698, 4.855], [4.48, 10.38, 11.589], [8.535, 11.798, 4.031], [4.254, 14.257, 9.817], [3.292, 13.714, 1.059], [14.459, 3.367, 10.072], [13.487, 6.783, 11.897], [14.845, 5.14, 6.675], [4.016, 9.145, 2.438], [7.572, 11.963, 13.193], [11.14, 9.588, 12.657], [12.012, 1.463, 13.06], [7.634, 5.424, 12.557], [6.748, 2.528, 14.53]], "Te": [[10.623, 9.786, 7.214], [11.822, 3.275, 10.325], [5.785, 5.471, 8.808], [4.421, 5.469, 3.656], [7.118, 0.359, 0.926], [8.303, 2.892, 12.405], [14.79, 9.044, 6.913], [4.292, 2.194, 13.594], [11.032, 12.71, 3.482], [4.948, 12.285, 4.592], [9.028, 3.957, 8.028], [13.223, 8.284, 4.569], [6.509, 8.696, 5.176], [2.375, 14.203, 7.998], [14.477, 12.365, 5.95], [7.341, 4.301, 1.364], [12.502, 6.115, 7.177], [6.351, 1.134, 7.919], [10.239, 9.184, 3.487], [1.998, 6.577, 7.53], [1.289, 14.733, 14.39], [9.557, 6.662, 11.284], [0.755, 1.642, 11.564], [9.092, 11.734, 0.401], [0.868, 12.159, 10.129], [14.34, 7.674, 14.173], [3.999, 0.683, 6.201], [9.441, 7.643, 14.936], [13.661, 14.594, 11.563], [1.867, 4.361, 1.095], [10.491, 14.758, 9.123], [5.953, 10.335, 9.411], [1.759, 10.854, 14.707], [3.368, 4.173, 8.319], [9.455, 11.149, 11.117], [7.132, 14.061, 4.588], [3.812, 10.072, 7.652], [1.861, 0.604, 4.024], [12.706, 0.177, 0.432], [7.161, 4.361, 5.95], [10.84, 4.035, 14.358], [2.783, 8.307, 0.313], [10.879, 1.419, 2.459], [0.269, 2.776, 7.642], [2.277, 9.32, 4.403], [5.079, 1.718, 10.404], [13.406, 12.165, 8.553], [6.449, 13.278, 8.794], [3.423, 12.847, 11.901], [11.213, 3.619, 6.31], [9.581, 1.114, 5.268], [5.446, 6.298, 11.472], [13.048, 4.932, 0.874], [12.031, 10.181, 1.146], [3.548, 4.877, 13.9], [12.669, 8.791, 10.494], [4.233, 0.905, 2.447], [9.832, 14.812, 13.204], [12.989, 2.63, 3.691], [8.742, 11.72, 6.748], [9.308, 7.389, 7.815], [1.302, 13.052, 3.068], [2.597, 8.609, 11.27], [9.761, 6.422, 3.498], [5.251, 11.406, 1.987], [14.456, 9.713, 2.526], [12.954, 11.507, 13.734], [0.498, 5.088, 4.135], [6.015, 9.813, 13.586], [13.574, 0.095, 5.344], [5.545, 14.066, 13.896], [0.546, 5.657, 10.728]]}}, "structure_relaxed_by_dft": {"cubic_cell_side_angstrom": 14.983, "positions_angstrom": {"As": [[0.099, 9.788, 12.821], [13.097, 14.819, 9.028], [8.288, 9.658, 1.464], [11.089, 13.885, 5.856], [6.037, 7.613, 2.873], [14.853, 1.058, 1.162], [7.063, 6.564, 14.793], [14.837, 3.176, 14.732]], "Ge": [[1.595, 9.891, 9.029], [10.867, 13.447, 11.303], [11.62, 5.139, 12.205], [8.309, 6.822, 5.578], [2.6, 6.631, 4.862], [4.591, 10.466, 11.596], [8.46, 11.94, 4.049], [4.215, 14.283, 9.76], [3.521, 13.724, 0.758], [14.517, 3.28, 10.161], [13.554, 6.693, 11.909], [0.01, 5.132, 6.736], [4.145, 9.146, 2.365], [7.777, 12.089, 12.963], [11.315, 9.53, 12.585], [11.901, 1.436, 13.201], [7.636, 5.515, 12.596], [6.649, 2.593, 14.51]], "Te": [[10.653, 9.834, 7.155], [11.892, 3.269, 10.389], [5.787, 5.545, 8.915], [4.568, 5.517, 3.537], [7.061, 0.46, 0.97], [8.272, 2.978, 12.463], [14.773, 9.271, 6.563], [4.225, 2.362, 13.459], [11.001, 12.768, 3.513], [4.77, 12.738, 4.548], [9.066, 4.022, 8.05], [13.162, 8.26, 4.479], [6.561, 8.696, 5.188], [2.182, 14.255, 8.121], [14.51, 12.108, 5.833], [7.271, 4.386, 1.296], [12.66, 6.228, 7.229], [6.266, 1.169, 7.678], [10.181, 9.337, 3.412], [2.183, 6.497, 7.543], [1.216, 14.367, 14.514], [9.651, 6.64, 11.344], [0.665, 1.506, 11.669], [9.189, 11.876, 0.275], [0.72, 12.155, 10.271], [14.404, 7.595, 14.181], [3.677, 0.579, 6.096], [9.334, 7.84, 14.884], [13.417, 14.532, 11.723], [1.878, 4.18, 1.095], [10.482, 14.881, 9.078], [5.98, 10.455, 9.363], [1.783, 10.784, 14.693], [3.473, 4.016, 8.618], [9.613, 11.091, 11.056], [7.126, 14.305, 4.59], [3.823, 10.264, 7.616], [1.605, 0.21, 3.968], [12.568, 0.004, 0.443], [7.238, 4.441, 5.977], [10.857, 4.14, 14.578], [3.115, 8.354, 0.103], [10.731, 1.345, 2.78], [0.336, 2.754, 7.709], [2.378, 9.224, 4.312], [5.099, 1.829, 10.196], [13.249, 12.162, 8.791], [6.475, 13.429, 8.712], [3.411, 12.868, 11.877], [11.307, 3.791, 6.396], [9.648, 1.151, 5.418], [5.482, 6.487, 11.509], [13.145, 4.732, 1.082], [12.107, 10.283, 1.052], [3.412, 4.974, 13.901], [12.877, 8.735, 10.458], [3.939, 0.705, 2.447], [9.624, 14.821, 13.187], [13.102, 2.298, 3.749], [8.692, 11.703, 6.753], [9.386, 7.46, 7.894], [0.636, 12.39, 3.176], [2.671, 8.727, 11.171], [9.799, 6.551, 3.45], [5.258, 11.558, 2.066], [14.546, 9.624, 2.353], [13.101, 11.469, 13.639], [0.614, 5.026, 4.206], [6.248, 9.909, 13.49], [13.441, 0.093, 5.673], [5.503, 14.154, 13.955], [0.614, 5.563, 10.773]]}}, "run_times": ["melt and quench on a learned NEP in LAMMPS, and an anneal on PET-MAD-S 1.6, 6 runs (97 to 102 atoms): 706 to 1,579 s each on 4 vCPUs (AMD EPYC, Intel Xeon).", "r²SCAN+rVV10 relaxation in VASP, 6 runs (97 to 102 atoms): 1,067 to 2,836 s each on 16 vCPUs (AMD EPYC, Intel Xeon).", "r²SCAN response to a field in VASP, 3 runs (97 to 102 atoms): 2,185 to 7,547 s each on 16 vCPUs (AMD EPYC, Intel Xeon).", "r²SCAN+rVV10 elastic constants in VASP, 6 runs (97 to 102 atoms): 783 to 1,261 s each on 16 vCPUs (AMD EPYC, Intel Xeon).", "HSE06 levels in VASP, 4 runs (97 to 102 atoms): 203 to 352 s each on 16 vCPUs (AMD EPYC, Intel Xeon).", "r²SCAN optical spectrum in VASP, 4 runs (97 to 102 atoms): 565 to 799 s each on 16 vCPUs (AMD EPYC, Intel Xeon).", "r²SCAN+rVV10 force constants in VASP, 2 runs (102 atoms): 813 to 1,232 s each on 16 vCPUs (AMD EPYC).", "r²SCAN response to a field in VASP, with no result: 8,892 s on 16 vCPUs (AMD EPYC)."]}